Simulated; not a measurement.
{"formula": "Sc5Co2Ga", "space_group": "I4/mcm", "property": "orbital make-up of the electronic states", "method": {"name": "r²SCAN, with Löwdin's projections of the states", "program": "our DFT code", "known_error": "In our tests on 61 crystals, our DFT code and VASP agreed within 0.05 eV on a centre and 1 point on a share nine times in ten, but another choice of orbitals often changes a share by 10 to 60% of itself, and typically moves a centre by 0.1 eV, or by 0.3 for an early metal's d and 0.7 for a metal's p."}, "notes": ["Our DFT code projects the states on free atoms' orbitals, made orthogonal by Löwdin's method, and our own script averages over energy, so counts and shares are approximate.", "A shell's centre is the mean energy of the middle 80% of its filled states, over all its element's atoms, and its marks are the means around their 10% and 90% points. Its count includes its share of the bonds, so a formally empty shell has one too.", "Energies are from the Fermi level, and states are counted down to −12 eV, or −17 for Sc 3d, Ga 4s and Ga 4p. A shell may have gaps between its marks, so its centre is a mean and needn't be a level. Weight in a distant band can pull a mark far out, and the centre too.", "Densities of states are of both spins, and are converged to about 5%, except beside narrow peaks and in dips. Those at the Fermi level are averaged over about 0.1 eV, so beside a steep edge they take in its tail.", "The rest of the states lies in shells that aren't named, such as most elements' outer s, or in no orbital, as between the atoms. Most metals' empty p shells aren't projected on, so their neighbours' counts and shares take in part of that weight.", "The d shell of Sc is wide enough to take in part of the neighbours' states, so its weight in the filled states and at the Fermi level can be too high.", "The remaining notes are on the crystal's structure and ground state.", "r²SCAN puts the magnetic metals Cr, Fe and Co too low in energy beside many of their compounds, so one that has been made can seem unstable, most of all where that element is among its competing phases.", "r²SCAN can give a metal moments that are too large, or that the real one lacks, and can choose the wrong order."], "caution": "The crystal's structure or ground state is in some doubt; see the notes after the results.", "values": {"filled_shells": {"Sc 3d": {"electrons_per_atom": 1.8, "centre_eV": -1.59, "lower_mark_eV": -3.4, "upper_mark_eV": -0.3}, "Co 3d": {"electrons_per_atom": 8.0, "centre_eV": -1.8, "lower_mark_eV": -2.7, "upper_mark_eV": -0.8}, "Ga 4s": {"electrons_per_atom": 1.3, "centre_eV": -6.47, "lower_mark_eV": -7.2, "upper_mark_eV": -3.6}, "Ga 4p": {"electrons_per_atom": 2.9, "centre_eV": -1.89, "lower_mark_eV": -3.7, "upper_mark_eV": -0.5}}, "states_at_the_fermi_level_per_eV_per_atom": 0.78, "mean_states_per_eV_per_atom_in_ranges_from_the_fermi_level": {"−1.5 to 0 eV": 1.03, "−0.3 to 0 eV": 0.77, "0 to 0.3 eV": 0.94, "0 to 1.5 eV": 1.18}, "shares_at_the_fermi_level_percent": {"Sc 3d": 59, "Co 3d": 19, "Ga 4p": 8, "the rest": 14}, "states_at_the_fermi_level_per_eV_per_atom_of_its_element": {"Sc 3d": 0.74, "Co 3d": 0.58, "Ga 4s": 0.017, "Ga 4p": 0.5}}, "structure": {"cell": {"a": 7.033, "c": 12.201}, "sites": [["Sc", "4c", 0, 0, 0], ["Sc", "16l", 0.161, 0.661, 0.139], ["Co", "8h", 0.3673, 0.8673, 0], ["Ga", "4a", 0, 0, 0.25]], "relaxed_in": "r²SCAN", "starting_structure": "a calculated one from the Alexandria database"}, "ground_state": {"method": "r²SCAN", "program": "our DFT code", "energy_above_hull_meV_per_atom": 89, "magnetic_order": "antiferromagnetic"}, "notes_on_the_results": {"notes": ["Within 1.5 eV of the Fermi level the density of states, per eV and atom and averaged over about 0.1 eV, is highest (1.62) at the lower end of that range. Within 1.5 eV of the Fermi level it is lowest (0.73) at −0.45 eV.", "The remaining notes are on the crystal's structure and ground state.", "Started from a learned potential's guess instead, DFT relaxes the crystal into another form, with space group I4/mcm and 19.38 Å³ per atom, which is 9 meV per atom lower.", "Another structure of this formula, one from Alexandria in space group I4/mcm too, with much the same sites but 2% larger in volume, lies 8 meV per atom below the crystal.", "In its magnetic order, a distortion strains the crystal by up to 0.5% and shifts atoms by up to 0.04 Å, which is averaged out in the structure that is given."]}, "run_times": {"this_property": ["Our DFT code, r²SCAN single point with density of states, with its SCF unconverged (32 atoms, 100 k-points, 567-point k-mesh for the density of states, spin-polarised): 8.9 min on 16 vCPUs (AMD EPYC).", "Our DFT code, r²SCAN single point with density of states (32 atoms, 100 k-points, 567-point k-mesh for the density of states, spin-polarised): 27 min on 32 vCPUs (Intel Xeon).", "Together these used 17 vCPU-hours."]}}